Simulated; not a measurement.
{"formula": "InGa3N4", "space_group": "Cm", "property": "barrier to an ion's migration", "of": {"ion": "In", "charge": 3, "mechanism": "vacancy", "path": "the easiest"}, "method": {"name": "r²SCAN in a supercell, on paths from nudged elastic bands in the learned potential PET-MAD", "program": "The DFT code, with UPET 0.3.1 and ASE 3.30 for the paths"}, "notes": ["The barrier is the least energy, above the lowest form of one isolated vacancy, at which the hops that were found join into an endless path. The energy to make the vacancy, its binding to other defects, and zero-point motion are left out.", "The supercell has 64 atoms and repeats every 8.7 Å, with the crystal's lattice held. The vacancy is made by removing In³⁺, against a uniform background charge, so no polaron goes with it. A real vacancy may take a lower charge than that.", "The potential's own values and the size corrections come from structures that the learned potential PET-MAD relaxed and DFT didn't. The potential was trained on r²SCAN, and has no notion of charge.", "Each energy has its own size correction, for the strain between the defect and its periodic copies, which the potential finds in a cell of 320 atoms. By a sum over point charges, the charge's interaction with its copies makes the barrier too high by about 2.1 eV divided by the static permittivity, which wasn't calculated.", "Fixed settings of the search for hops, unless a run says otherwise: BFGS relaxes the defect's forms to 0.015 eV/Å or for 150 steps, whichever comes first. A band starts with 5 to 9 images between its ends, and has springs of 1 eV/Å² and the improved tangent. FIRE moves it to 0.3 eV/Å or for 25 steps, and then, with its top image climbing and looser limits for the others, to 0.04 eV/Å or for 80 steps. A band that passes a resting place is split there. A top image that hasn't settled is then moved on its own, by BFGS. A hop is given up if its ends relax to other places, if over 0.12 eV/Å is left on its top image, or if an atom jumps over 2.2 Å between images. In a larger cell BFGS relaxes each form and saddle to 0.01 eV/Å or for 110 steps, with a saddle kept from moving along its band. Any band still running 120 minutes into the search is stopped, and so is any relaxation at 180 minutes.", "Fixed settings of DFT's correction of a hop: it takes up to 10 quasi-Newton steps, which start from the potential's force constants and move no atom over 0.2 Å. They end once the next is predicted to change the energy by under 0.02 eV, or 0.06 after the last that is allowed, and that change is added. A saddle whose first forces reach 0.15 eV/Å (rms) is also tested by a step off it, if any step is left.", "The remaining notes are on the crystal's structure and ground state.", "The gap in r²SCAN is typically 20 to 30% too narrow, by our tests."], "caution": "Some of these results are doubtful; see the notes after them.", "values": {"barrier_eV": 1.19, "path_crosses_the_crystal": "along b", "hops_calculated_in_DFT": [{"between": "two In sites", "length_Å": 3.27, "direction": "along b", "saddle_above_the_lowest_form_eV": 1.19}], "neighbours_of_the_moving_ion": {"at_the_limiting_saddle": "3 N at 1.99 to 2.30 Å, 2 more N at 2.49 to 2.54 Å and 3 Ga at 2.71 to 3.16 Å", "nearest_other_atom_there": "N at 3.09 Å", "nearest_N_there_had_they_not_moved": "1.79 to 2.39 Å", "nearest_N_when_it_is_on_its_lattice_site": "4 at 2.09 to 2.13 Å"}, "size_correction_in_the_barrier_eV": -0.2, "by_the_learned_potential_alone": {"barrier_eV": 1.27, "energies_along_the_limiting_hop_without_size_correction_eV": [0.0, 0.64, 1.39, 1.47, 1.39, 0.65, 0.0], "limiting_hop_bows_by_Å": 0.5}}, "structure": {"cell": {"a": 12.063, "b": 3.266, "c": 5.681, "beta": 117.8}, "sites": [["In", "2a", 0, 0, 0], ["Ga", "2a", 0.2459, 0, 0.5812], ["Ga", "2a", 0.4981, 0, 0.5038], ["Ga", "2a", 0.7542, 0, 0.0913], ["N", "2a", 0.1994, 0, 0.1997], ["N", "2a", 0.4265, 0, 0.7427], ["N", "2a", 0.6864, 0, 0.6925], ["N", "2a", 0.9374, 0, 0.2919]], "relaxed_in": "r²SCAN", "starting_structure": "an ordered model of a disordered alloy, made by putting other elements into a structure from the Materials Project or the Crystallography Open Database and relaxing it with the learned potential PET-OMat"}, "ground_state": {"method": "r²SCAN", "program": "dft", "energy_above_hull_meV_per_atom": 55, "magnetic_order": "none"}, "notes_on_the_results": {"notes": ["On the potential's vacancy and saddle, r²SCAN found forces of 0.54 eV/Å (rms). Relaxing them in r²SCAN moved atoms by up to 0.20 Å. That took 2 steps for the vacancy and 6 steps for the saddle.", "No barrier is given for all three directions, since In's sites don't join up in all three directions by hops of up to 6.2 Å, the longest that the search follows.", "In the supercell the potential has 1.47 eV for the saddle that limits its own easiest path, and on the same structures, with no atom moved, a second potential, PET-OMat, has 1.25 eV.", "The search follows a limited number of forms and hops, and can miss a lower path. Of 2 candidate hops, 1 was followed to a saddle."]}, "run_times": {"this_property": ["The learned potential PET-MAD, relaxations and nudged elastic bands for a vacancy's hops (63 atoms, at least 1 path, minima and saddles relaxed again with 319 atoms): 85 s on 16 vCPUs (AMD EPYC).", "The learned potential PET-MAD, finite-difference Hessian to precondition DFT's steps, 2 runs (63 atoms): 36 to 40 s each on 4 vCPUs (Intel Xeon).", "r²SCAN single point, 10 runs (63 atoms, 1 k-point, charged cell): 9 to 17 s each on 4 vCPUs (AMD EPYC), summing to 2.4 min.", "Together these used 37 vCPU-minutes."]}}